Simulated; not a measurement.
{"formula": "La4Si3", "space_group": "I-43d", "property": "orbital make-up of the electronic states", "method": {"name": "r²SCAN, with Löwdin's projections of the states", "program": "our DFT code", "known_error": "In our tests on 61 crystals, our DFT code and VASP agreed within 0.05 eV on a centre and 1 point on a share nine times in ten, but another choice of orbitals often changes a share by 10 to 60% of itself, and typically moves a centre by 0.1 eV, or by 0.3 for an early metal's d and 0.7 for a metal's p."}, "notes": ["Our DFT code projects the states on free atoms' orbitals, made orthogonal by Löwdin's method, and our own script averages over energy, so counts and shares are approximate.", "A shell's centre is the mean energy of the middle 80% of its filled states, over all its element's atoms, and its marks are the means around their 10% and 90% points. Its count includes its share of the bonds, so a formally empty shell has one too.", "Energies are from the Fermi level, and states are counted down to −12 eV, or −17 for La 5d and Si 3p. A shell may have gaps between its marks, so its centre is a mean and needn't be a level. Weight in a distant band can pull a mark far out, and the centre too.", "Densities of states are of both spins, and are converged to about 5%, except beside narrow peaks and in dips. Those at the Fermi level are averaged over about 0.1 eV, so beside a steep edge they take in its tail.", "The rest of the states lies in shells that aren't named, such as most elements' outer s, or in no orbital, as between the atoms. Most metals' empty p shells aren't projected on, so their neighbours' counts and shares take in part of that weight.", "The d shell of La is wide enough to take in part of the neighbours' states, so its weight in the filled states and at the Fermi level can be too high.", "The f shell of La is empty in the free atom, so its count is mixed in from other states, and its weight in the filled states and at the Fermi level depends much on the projection."], "caution": "The crystal's structure or ground state is in some doubt; see the notes after the results.", "structure": {"cell": {"a": 9.347}, "sites": [["La", "16c", 0.0665, 0.0665, 0.0665], ["Si", "12a", 0.375, 0, 0.25]], "relaxed_in": "r²SCAN", "starting_structure": "a calculated one, made by putting other elements into a structure from the Materials Project or the Crystallography Open Database and relaxing it with the learned potential PET-OMat"}, "values": {"filled_shells": {"La 5d": {"electrons_per_atom": 2.0, "centre_eV": -1.91, "lower_mark_eV": -6.2, "upper_mark_eV": -0.6}, "La 4f": {"electrons_per_atom": 0.1, "centre_eV": -1.12, "lower_mark_eV": -3.7, "upper_mark_eV": -0.5}, "Si 3p": {"electrons_per_atom": 3.0, "centre_eV": -1.41, "lower_mark_eV": -2.5, "upper_mark_eV": -0.6}}, "states_at_the_fermi_level_per_eV_per_atom": 0.029, "mean_states_per_eV_per_atom_in_ranges_from_the_fermi_level": {"−1.5 to 0 eV": 0.96, "−0.3 to 0 eV": 0.034, "0 to 0.3 eV": 0.52, "0 to 1.5 eV": 0.81}, "shares_at_the_fermi_level_percent": {"La 5d": 72, "Si 3p": 16, "La 4f": 7, "the rest": 5}, "states_at_the_fermi_level_per_eV_per_atom_of_its_element": {"La 5d": 0.037, "La 4f": 0.003, "Si 3p": 0.011}}, "ground_state": {"method": "r²SCAN", "program": "our DFT code", "energy_above_hull_meV_per_atom": 0, "magnetic_order": "none"}, "notes_on_the_results": {"notes": ["Within 1.5 eV of the Fermi level the density of states, per eV and atom and averaged over about 0.1 eV, is highest (2.03) at the lower end of that range. Within 1.5 eV of the Fermi level it is lowest (0.021) at −0.10 eV.", "The remaining notes are on the crystal's structure and ground state.", "The ground state's bands, in r²SCAN, touch or overlap only slightly, and that functional can close a real gap."]}, "run_times": {"this_property": ["Our DFT code, r²SCAN single point with density of states (14 atoms, 6×6×6 k-mesh, 10×10×10 k-mesh for the density of states): 31 s on 16 vCPUs (AMD EPYC)."]}}